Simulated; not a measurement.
{"formula": "MgCd3Se4", "space_group": "P-43m", "property": "point defect", "of": {"defect": "Se on Cd's site"}, "method": {"name": "r²SCAN+rVV10 supercell at one k-point, searched from several starting structures in PBEsol, corrected for its size, and set against HSE06's band edges", "program": "VASP 6.6.1, with our DFT code for the band edges and the permittivity, and pydefect 0.10.1 for the correction", "known_error": "This sort of defect wasn't checked systematically, but donors' levels deeper than 0.1 eV were 0.4 eV from measured ones on average, and anion vacancies' 0.6 eV; formation energies were 0.5 eV off for Schottky and Frenkel pairs, nearly all in halides, and a like calculation of neutral oxygen vacancies was 0.8 eV off."}, "notes": ["Charges from +4 to −2 were calculated, in a supercell of 48 atoms whose images lie 10.5 Å apart. There, at one mean-value k-point, away from Γ, VASP relaxed 24 defect structures with PBEsol, and then, with r²SCAN+rVV10, the best at each charge that the defect held. A relaxation stops, often at its first step in the second functional, once it is predicted to gain under 4 meV more in the first or 8 meV in the second, and that gain is counted. One that runs out of steps may have up to 50 meV left. The size correction (after Kumagai and Oba) uses a static permittivity of 8.8.", "The remaining notes are on the crystal's structure and ground state.", "The gap in r²SCAN+rVV10 is typically 20 to 30% too narrow, by our tests."], "caution": "Some of these results are doubtful; see the notes after them.", "structure": {"cell": {"a": 6.057}, "sites": [["Mg", "1a", 0, 0, 0], ["Cd", "3c", 0, 0.5, 0.5], ["Se", "4e", 0.2446, 0.2446, 0.2446]], "relaxed_in": "r²SCAN+rVV10", "starting_structure": "a calculated one from the Open Quantum Materials Database"}, "values": {"host_band_gap_eV": 2.04, "stable_charges": [2, 1, 0, -1, -2], "transition_levels": [{"charges": "+2/+1", "above_valence_band_eV": 0.27, "below_conduction_band_eV": 1.76}, {"charges": "+1/0", "above_valence_band_eV": 0.65, "below_conduction_band_eV": 1.39}, {"charges": "0/-1", "above_valence_band_eV": 1.76, "below_conduction_band_eV": 0.28}, {"charges": "-1/-2", "above_valence_band_eV": 1.86, "below_conduction_band_eV": 0.17}], "formation_energy_with_fermi_level_at_valence_band_top_eV": {"+2": 0.79, "+1": 1.06, "0": 1.71, "-1": 3.47, "-2": 5.33}, "formation_energy_with_fermi_level_in_mid_gap_eV": 1.71, "growth_for_these_energies": {"favours_the_defect": "most", "chemical_potentials_from_elements_at_0_K_eV": {"Se": -0.07, "Cd": -1.39}, "in_equilibrium_with": ["the phases into which the crystal would decompose, in its place", "solid CdSe from the Materials Project", "solid MgSe₂ from the Materials Project"]}, "opposite_growth": {"chemical_potentials_from_elements_at_0_K_eV": {"Se": -1.45, "Cd": 0.0}, "in_equilibrium_with": ["the phases into which the crystal would decompose, in its place", "elemental Cd", "solid MgSe from the Materials Project"], "adds_to_formation_energy_eV": 2.77}, "unpaired_electrons": {"+2": 0, "+1": 1, "0": 0, "-1": 1, "-2": 0}, "capture_of_a_carrier": {"charge_before": 1, "captures": "electron", "zero_phonon_line_eV": 1.39, "relaxation_energy_eV": 0.6, "mean_phonon_energy_meV": 20, "huang_rhys_factor": null, "classical_barrier_to_nonradiative_capture_eV": 0.26, "emission_peak_if_radiative_eV": 0.79, "emission_width_at_300_K_eV": 0.42}}, "ground_state": {"method": "r²SCAN+rVV10", "program": "our DFT code", "energy_above_hull_meV_per_atom": 8, "magnetic_order": "none"}, "notes_on_the_results": {"notes": ["Aligned by the mean electrostatic potential, HSE06's valence-band top lies 0.28 eV below r²SCAN+rVV10's, and its conduction-band bottom 0.21 eV above r²SCAN+rVV10's, whose gap is 1.54 eV with the supercell's settings. Unless it is said below, a deep level stays put while those edges move, so its depth changes by that edge's shift.", "At a charge of +2, it has 4 Se at 2.59 Å, where Cd had 4 Se at 2.64 Å. At a charge of +1, with one unpaired electron and 79% of the atoms' spin on two Se, it has 4 Se at 2.57 to 3.09 Å, where Cd had 4 Se at 2.64 Å, and lies 0.5 Å off the site. At a charge of 0, it has 3 Se at 2.54 to 2.62 Å, where Cd had 4 Se at 2.64 Å (of which 1 Se is now 3.44 Å away), and lies 0.9 Å off the site. At a charge of −1, with one unpaired electron and 53% of the atoms' spin on one Se, it has 2 Se at 2.43 to 2.90 Å and 1 Mg at 2.77 Å, where Cd had 4 Se at 2.64 Å (of which 2 Se are now 2.99 to 3.56 Å away), and lies 1.3 Å off the site, and one Se atom has moved 0.8 Å away from the defect's site. At a charge of −2, it has 2 Se at 2.47 to 3.01 Å, 1 Mg at 2.67 Å and 1 Cd at 2.73 Å, where Cd had 4 Se at 2.64 Å (of which 2 Se are now 3.69 Å away), and lies 1.8 Å off the site, and one Se atom has moved 1.3 Å away from the defect's site.", "These energies put the crystal 8 meV per atom above its competing phases of other formulas, which is within the functional's error, so it is taken as level with them, which narrows the chemical potentials' range or fixes them.", "At a charge of +1 the defect can capture an electron from the conduction-band bottom, which frees 1.39 eV. The atoms then move, by 12.1 amu^½ Å in mass-weighted distance, and give 0.60 eV to phonons, so the emission peaks at 0.79 eV. Of that relaxation, 0.11 eV is the correction for the cell's size, mostly for the ions' polarisation beyond it. The motion and its forces are only those within the cell. By the forces that set off that motion, the phonons' mean energy is 20 meV, and so the Huang–Rhys factor is 29. That makes the band 0.26 eV wide at half its height in the cold, and 0.42 eV at 300 K. The two states' parabolas cross 0.26 eV up, which is the classical barrier to capture without light. Any error in HSE06's gap passes into these energies. Stiff modes rule the phonons' mean energy, and far softer ones the atoms' motion, so that Huang–Rhys factor can't be trusted. In our tests in GaN, this method's emission peaks were 0.15 to 0.9 eV too low.", "That near the valence-band top, and at so high a charge, (+2/+1) may not lie in the gap at all, given the error of the correction for the cell's size. That near the conduction-band bottom, and at so high a charge, (−1/−2) may not lie in the gap at all, given the error of the correction for the cell's size.", "The level (+2/+1) lies inside r²SCAN's own valence band, and would leave the gap if it moved with that edge to HSE06's. The level (−1/−2) lies inside r²SCAN's own conduction band, and would leave the gap if it moved with that edge to HSE06's. The charge −1 is stable by only 0.05 eV, which is within this method's error, so it may not be stable at all. Places off the site weren't searched at a charge of +4, and so small an ion may lie lower at one. Only the nearest neighbours are listed, so longer bonds may be left out."]}, "run_times": {"this_property": ["Our DFT code, r²SCAN single point, 2 runs (8 atoms): 5 s (54 k-points) and 8 s (256 k-points) on 4 vCPUs.", "Our DFT code, r²SCAN single point with band energies, 3 runs (8 atoms): from 3 s (54 k-points, bands at 2 k-points) to 10 s (5×5×5 k-mesh, bands at 4 k-points) on 4 vCPUs, summing to 23 s.", "Our DFT code, HSE06 single point (8 atoms, 54 k-points): 14 s on 16 vCPUs (AMD EPYC).", "Our DFT code, r²SCAN DFPT Γ-point phonons, permittivity and Born charges with their ground state (8 atoms, 5×5×5 k-mesh, further k-points of its own for the field's response): 40 s on 16 vCPUs (AMD EPYC).", "pydefect, finite-size charge corrections, 24 runs: 2 to 3 s each on 4 vCPUs (AMD EPYC), summing to 58 s.", "Its runs, timed or not, include those on the perfect crystal, and any on an element, but not those behind its hull of competing phases."]}}